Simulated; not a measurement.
{"formula": "Na2PdO3", "space_group": "C2/m", "property": "electronic permittivity and Born charges", "method": {"name": "HSE06 perturbation theory, with the ions held, on the structure from r²SCAN", "program": "dft", "known_error": "In our tests of HSE06 on 19 crystals without moments, the electronic permittivity was typically 2% from the measured one, and at worst 35% too low."}, "notes": ["The indices and the reflectance, at normal incidence, hold well below the gap and above the vibrations, and the polarisability is by Clausius and Mossotti's relation. A single permittivity is a mean over directions, and the single index and the reflectance follow from the mean electronic permittivity. The principal indices are listed lowest first, and the birefringence is their spread.", "Tensors have x along a and y in the plane of a and b, and a Born tensor is that of the atom at its site's listed position, with a row for each direction of the field. An element's sites are numbered in the structure's order.", "The structure's stability wasn't tested in HSE06.", "The remaining notes are on the crystal's structure and ground state.", "In our tests on compounds of Rh, Ir, Pd, Pt or Au with oxygen or a halogen, the gap in r²SCAN was typically 30 to 50% narrower than HSE06's, which may itself be too wide."], "caution": "Some of these results are doubtful; see the notes after them.", "values": {"electronic_permittivity": 5.04, "refractive_index": 2.24, "principal_refractive_indices": [1.847, 2.406, 2.431], "birefringence": 0.583, "reflectance_below_the_gap": 0.147, "electronic_polarisability_Å3_per_formula_unit": 9.05, "electronic_permittivity_tensor": [[5.91, 0, 0], [0, 5.79, 0], [0, 0, 3.41]], "born_charges_e": [{"site": "Na1", "mean": 1.21, "tensor": [[0.68, 0, 0.11], [0, 1.38, 0], [0.02, 0, 1.58]]}, {"site": "Na2", "mean": 1.0, "tensor": [[1.28, 0, 0.03], [0, 1.28, 0], [0, 0, 0.43]]}, {"site": "Na3", "mean": 1.21, "tensor": [[1.21, 0, -0.04], [0, 0.84, 0], [-0.01, 0, 1.58]]}, {"site": "Pd", "mean": 2.93, "tensor": [[3.86, 0, -0.01], [0, 3.8, 0], [0, 0, 1.13]]}, {"site": "O1", "mean": -1.77, "tensor": [[-1.27, 0, -0.91], [0, -2.78, 0], [-0.38, 0, -1.27]]}, {"site": "O2", "mean": -1.73, "tensor": [[-2.38, -0.68, 0.45], [-0.59, -1.59, -0.75], [0.19, -0.33, -1.23]]}]}, "structure": {"cell": {"a": 5.374, "b": 9.307, "c": 5.589, "beta": 108.99}, "sites": [["Na", "2a", 0, 0, 0], ["Na", "2d", 0, 0.5, 0.5], ["Na", "4g", 0, 0.3411, 0], ["Pd", "4h", 0, 0.167, 0.5], ["O", "4i", 0.2089, 0, 0.7098], ["O", "8j", 0.2478, 0.1817, 0.2905]], "relaxed_in": "r²SCAN", "starting_structure": "a calculated one from the Open Quantum Materials Database"}, "ground_state": {"method": "r²SCAN", "program": "dft", "energy_above_hull_meV_per_atom": 0, "magnetic_order": "none"}, "notes_on_the_results": {"notes": ["Where the gap without exact exchange is narrow or closed, as it is here, HSE06's electronic permittivity can be far off."]}, "run_times": {"this_property": ["HSE06 single point (12 atoms, 32 k-points): 11 s on 16 vCPUs (AMD EPYC).", "HSE06 DFPT permittivity and Born charges with their ground state (12 atoms, 32 k-points, further k-points of its own for the field's response): 38 s on 16 vCPUs (AMD EPYC).", "Together these used 13 vCPU-minutes."]}}